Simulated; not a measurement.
{"formula": "GdPtP", "space_group": "P-6m2", "property": "magnetic moments under pressure", "method": {"name": "r²SCAN, from cells of slightly less and more volume with the shape and atoms relaxed, at 0 K", "program": "dft", "known_error": "In our tests of r²SCAN on three strongly magnetic metals, the net moment's fall with pressure was within 12% of the measured one in two of them, but three times too small in YFe₂, and in 29 crystals whose d ln m/d ln V was 1 or more, another meta-GGA found no magnetic order in half, and typically differed by a factor of two in the rest."}, "notes": ["The values leave out spin–orbit coupling.", "The remaining notes are on the crystal's structure and ground state.", "r²SCAN can choose the wrong magnetic order in a metal."], "structure": {"cell": {"a": 4.125, "c": 3.955}, "sites": [["Gd", "1a", 0, 0, 0], ["Pt", "1d", "1/3", "2/3", 0.5], ["P", "1f", "2/3", "1/3", 0.5]], "relaxed_in": "r²SCAN", "starting_structure": "a calculated one from the Materials Project"}, "values": {"log_moment_slope_with_log_volume": 0.07, "hydrostatic_bulk_modulus_GPa": 128}, "ground_state": {"method": "r²SCAN", "program": "dft", "energy_above_hull_meV_per_atom": 0, "magnetic_order": "ferromagnetic"}, "notes_on_the_results": {"notes": ["With 2% less and more volume (steps of 0.02 in ln V), and the shape and atoms relaxed, in the same magnetic order, the pressure changes by +2.66 and −2.45 GPa, which is a bulk modulus of 128 GPa. Each 1% of volume changes a by 0.21% and c by 0.57%.", "The integral of the spin density's size, which is 2.47 μB per atom, changes by −0.15% when squeezed and by +0.13% when stretched, so d ln m/d ln V is 0.07. The net moment changes by −0.007 and +0.006 μB per formula unit."]}, "run_times": {"this_property": ["r²SCAN relaxation in a fixed cell, 5 runs (3 atoms, 4,352 k-points, spin-polarised, 1 step): 13 to 15 s each on 16 vCPUs (AMD EPYC), summing to 68 s."]}}